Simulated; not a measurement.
{"formula": "Y2O3", "space_group": "Ia-3", "property": "an insulator's optical gap, which is its quasiparticle gap less the exciton's binding", "method": {"name": "G₀W₀ with the Bethe–Salpeter equation, starting from the crystal as relaxed in r²SCAN", "program": "dft", "as_run": ["Optical gap by G₀W₀ and the Bethe–Salpeter equation, in the DFT code, from r²SCAN's states on its structure from r²SCAN. Spin–orbit coupling, phonons and the ions' screening are left out."], "by_quantity": ["optical gap: G₀W₀ and the Bethe–Salpeter equation, for the lowest exciton, which may be dark or indirect"], "in_general": "The lowest singlet exciton's binding energy is taken off G₀W₀'s gap from r²SCAN, which copper can make 1 eV too low. Spin–orbit coupling, phonons and the ions' screening are left out. The result missed 45 measured optical gaps above 3 eV by 0.4 eV on average, against HSE06's 0.8. It was 0.3 eV too high in d⁰ and f⁰ oxides under 5 eV, probably partly because our basis is incomplete, and averaged 0.3 too low above 5 eV. The DFT code calculates the quasiparticle levels and solves the equation. Our own scripts extrapolate both in k-points and basis, subtract the binding from the gap, and use the Wannier–Mott formula for an exciton that is too wide.", "caveats": ["No parameter was fitted to measurement, but r²SCAN is G₀W₀'s usual start here because it came nearest to measured gaps in tests, which may have included this crystal."]}, "notes": ["Optical gap by G₀W₀ and the Bethe–Salpeter equation, in the DFT code, from r²SCAN's states on its structure from r²SCAN. Spin–orbit coupling, phonons and the ions' screening are left out."], "values": {"optical_gap_by_G₀W₀_and_the_Bethe–Salpeter_equation_in_eV": 5.74, "energy_of_the_lowest_direct_exciton_by_G₀W₀_and_the_Bethe–Salpeter_equation_in_eV": 5.76, "excess_of_the_least_direct_gap_over_the_band_gap_by_G₀W₀_before_the_exciton_in_eV": 0.02, "binding_energy_of_the_exciton_that_the_optical_gap_counts_in_eV": 0.47, "band_gap_by_G₀W₀_before_the_exciton_in_eV": 6.21, "is_found_to_have_a_dark_or_weak_lowest_exciton_with_no_bright_line_within_0.4_eV_(counted_as_no_if_its_brightness_isn't_calculated)": false}, "structure": {"cell": {"a": 10.61}, "sites": [["Y", "8a", 0, 0, 0], ["Y", "24d", 0.2825, 0, 0.25], ["O", "48e", 0.0983, 0.1408, 0.6299]], "relaxed_in": "r²SCAN", "starting_structure": "a measured one from the Crystallography Open Database"}, "notes_on_the_results": {"notes": ["Band gap by G₀W₀: 6.21 eV, indirect, from H to Γ. The least direct gap is 6.23 eV, at Γ. Other k-points, in another valley or along a flat band, lie so near an edge in energy that whether the gap is direct is too close to tell. Taken at face value, the valence band is about as high at a point near k = (0.53, 0, 0) as at H. In r²SCAN the valence-band top is at a point near k = (0.53, 0, 0), where G₀W₀'s band is too near its own top to tell which is higher. Here k is in the reciprocal axes of the conventional cell.", "On r²SCAN's bands, all moved by one shift, the equation binds the lowest singlet exciton by 0.50 eV below the least direct gap, with an electronic permittivity of 3.48 in the random-phase approximation, after numerical corrections to the 0.52 and 0.48 eV that meshes of 27 and 64 k-points give. On G₀W₀'s own levels, by a run on a coarse mesh, that becomes 0.47 eV.", "The lowest singlet (3 states alike) is bright.", "Optical gap: 5.74 eV, with a numerical error of about 0.10 eV. The binding energy is taken off the band gap, which lies a little under the least direct one."], "on_the_method": {"uncertainty_of_the_calculation": {"optical gap": "0.1 eV"}}}, "run_times": {"this_calculation": ["G₀W₀@r²SCAN quasiparticle energies with their ground state, 2 runs (40 atoms, 1,516 bands, 100 eV screening cutoff): 4.0 min (1 k-point) and 12 min (2 k-points) on 4 vCPUs (AMD EPYC).", "G₀W₀@r²SCAN quasiparticle energies with their ground state, 3 runs (40 atoms): from 4.7 min (1 k-point, 1,619 bands, 105 eV screening cutoff) to 13 min (2×2×2 k-mesh, 1,516 bands, 100 eV screening cutoff) on 16 vCPUs, summing to 24 min.", "G₀W₀@r²SCAN quasiparticle energies with their ground state (40 atoms, 1 k-point, 5,845 bands, 260 eV screening cutoff): 20 min on 60 vCPUs (AMD EPYC).", "r²SCAN single point with band energies, 2 runs (40 atoms, 4×4×4 k-mesh): 8 s (bands at 4 k-points) and 25 s (bands at 53 k-points) on 16 vCPUs (AMD EPYC).", "r²SCAN DFPT permittivity and Born charges with their ground state (40 atoms, 3×3×3 k-mesh): 69 s on 16 vCPUs (AMD EPYC).", "BSE@r²SCAN singlet and triplet excitons with their ground state and RPA screening, 5 runs (40 atoms): from 43 s (2×2×2 k-mesh, 55 valence and 11 conduction bands, 480 empty bands in the screening, 50 eV screening cutoff) to 12 min (4×4×4 k-mesh, 55 valence and 11 conduction bands, 480 empty bands in the screening, 50 eV screening cutoff) on 16 vCPUs, summing to 23 min.", "BSE@G₀W₀@r²SCAN singlet exciton with its quasiparticle energies and ground state (40 atoms, 3×3×3 k-mesh, 55 valence and 11 conduction bands, 1,356 empty bands in the screening, 100 eV screening cutoff): 26 min on 16 vCPUs (AMD EPYC).", "Together these used 40 vCPU-hours."]}}